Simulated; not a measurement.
{"formula": "SrNiC2", "space_group": "Amm2", "property": "surface energy and band edges", "of": {"face": "(1 0 2)", "terminations": ["Ni, with Sr at 0.64 Å beneath it as cut", "2 C, with Sr at 0.31 Å beneath it as cut"]}, "method": {"name": "r²SCAN on a slab, with HSE06 for the band edges that are marked so", "program": "dft", "known_error": "In our tests on ten faces, ionisation energies were on average 0.4 eV off in HSE06 and 0.8 in r²SCAN, and up to 1.1 and 1.7 too low (MgO), and seven faces' affinities 0.3 and 0.4 eV off on average, and up to 0.9 and 1.2; the surface energy is untested."}, "notes": ["The slab has no spin, so any moment that Ni would take up at the face is left out.", "The band edges given are the crystal's own.", "The surface stress is rough: in our test on one face of a metal, it went from 0.8 to 1.9 N/m with the mesh and the thickness.", "The cut breaks 17.3 Sr–C (2.82 to 2.85 Å) and 8.7 Ni–C (1.99 Å) bonds per nm², for the two new faces together.", "The slab's two sides differ, so its energy and stress are their means, and any pair of numbers is in the order of the terminations.", "The slab is bare and stoichiometric. A learned potential (PET-OMat) chose its cut and starting positions, from which r²SCAN relaxed it, with its middle held. A reconstruction may have been missed.", "The remaining notes are on the crystal's structure and ground state.", "In an intermetallic compound, boride, carbide or silicide of a transition metal, the gap in r²SCAN can be too wide as well as too narrow."], "caution": "Some of these results are doubtful; see the notes after them.", "structure": {"cell": {"a": 4.01, "b": 4.573, "c": 6.119}, "sites": [["Sr", "2a", 0, 0, 0], ["Ni", "2b", 0.5, 0, 0.3805], ["C", "4e", 0.5, 0.1452, 0.6871]], "relaxed_in": "r²SCAN", "starting_structure": "a calculated one from the Alexandria database", "slab": {"atoms": 40, "thickness_A": 24.3, "surface_cell": {"a": 4.57, "b": 5.54, "gamma": 114.4}}}, "values": {"mean_surface_energy_J_per_m2": 0.94, "ionisation_energy_eV": [3.01, 2.74], "electron_affinity_eV": [2.83, 2.56], "ionisation_energy_hse06_eV": [3.5, 2.6], "electron_affinity_hse06_eV": [2.9, 2.0], "work_function_eV": [2.81, 2.54], "mean_tensile_surface_stress_averaged_over_directions_N_per_m": -1.0, "outer_atoms_move_out_from_slab_middle_A": [{"Ni": -0.43}, {"C": -0.18}]}, "ground_state": {"method": "r²SCAN", "program": "dft", "energy_above_hull_meV_per_atom": 0, "magnetic_order": "none"}, "notes_on_the_results": {"notes": ["Those differ slightly, which adds to the error of any difference between the runs, and can by itself fail a check.", "The slab has next to no gap, because its faces have states of their own or charge passes between them. Moments or a larger reconstruction could open a gap and lower the energy.", "HSE06 was run on a mesh that is coarse for a slab with no gap, so its band edges are less sure.", "HSE06 changes the step in potential across the face by 0.5 eV, far more than usual, so its band edges are less sure."]}, "run_times": {"this_property": ["The learned potential PET-OMat, first guess at the structure, which DFT may not use (4 atoms): 10 s on 4 vCPUs (AMD EPYC).", "The learned potential PET-OMat, screening and relaxations of candidate slabs, 4 runs (at most 128 atoms): from 34 s (1 face) to 3.7 min (12 faces) on 16 vCPUs, summing to 5.8 min.", "r²SCAN single point, 10 runs: from 12 s (8 atoms, 1,890 k-points) to 3.3 min (32 atoms, 150 k-points, cell with vacuum) on 16 vCPUs, summing to 12 min.", "r²SCAN single point, 8 runs: from 10 s (4 atoms, 686 k-points) to 1.9 min (4 atoms, 3,888 k-points) on 4 vCPUs (Intel Xeon), summing to 6.0 min.", "r²SCAN relaxation in a fixed cell, 5 runs (cell with vacuum): from 15 s (32 atoms, 20 k-points, 5 steps) to 2.7 min (48 atoms, 48 k-points, 3 steps) on 16 vCPUs, summing to 4.9 min.", "r²SCAN single point with band energies (40 atoms, 49 k-points, bands at 24 k-points, cell with vacuum): 1.7 min on 16 vCPUs (Intel Xeon).", "r²SCAN single point with band energies, 2 runs (4 atoms, bands at 1 k-point): 7 s (7×7×7 k-mesh) and 8 s (384 k-points) on 4 vCPUs (Intel Xeon).", "HSE06 single point with band energies, 2 runs (4 atoms, 7×7×7 k-mesh): 13 s (bands at 5 k-points) and 13 s (bands at 7 k-points) on 16 vCPUs (AMD EPYC).", "HSE06 single point (28 atoms, 16 k-points, cell with vacuum): 71 s on 16 vCPUs (AMD EPYC).", "r²SCAN single point, 4 runs (cell with vacuum): from 67 s (24 atoms, 56 k-points) to 8.7 min (48 atoms, 108 k-points) on 16 vCPUs (Intel Xeon), summing to 14 min.", "r²SCAN single point (32 atoms, 20 k-points, cell with vacuum): 1.8 min on 4 vCPUs (Intel Xeon).", "HSE06 single point (32 atoms, 20 k-points, cell with vacuum): 14 min on 16 vCPUs (Intel Xeon).", "Together these used 15 vCPU-hours.", "These runs were for 5 cuts of its faces together."]}}